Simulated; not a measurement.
{"formula": "PbSnF6", "space_group": "R-3", "property": "refractive index and optical absorption", "method": {"name": "r²SCAN by independent particles, moved to HSE06's gap, without excitons, local fields, phonons or spin–orbit coupling", "program": "dft", "known_error": "In our tests on 54 crystals with direct gaps over 1.2 eV, it missed the refractive index measured below the gap by 3% on average, while Abbe numbers were about a quarter too high, and absorption near the edge was often only half the measured."}, "notes": ["If p, d or f levels of Pb form a band edge, spin–orbit coupling mixes them, which can shrink the spread between polarisations.", "The onsets share the error of HSE06's gap. In our tests on ten halides of Tl or Pb, HSE06 without spin–orbit coupling missed the measured gap by 0.3 eV on average, either way.", "In our tests on five halides of Tl or Pb, HSE06's gap with the coupling was 0.4 to 1.0 eV narrower than the measured one.", "Coordinates of k are in the reciprocal axes of the conventional cell.", "The remaining notes are on the crystal's structure and ground state.", "Without spin–orbit coupling, the gap in r²SCAN of a halide of Tl or Pb is typically about 10% too narrow.", "With spin–orbit coupling a gap in r²SCAN is usually too narrow, so it needn't be nearer the real one than the gap without."], "caution": "Some of these results are doubtful; see the notes after them.", "values": {"refractive_index_at_long_wavelengths": 1.55, "electronic_permittivity": 2.4, "refractive_index_at_589_nm": 1.57, "refractive_index_at_589_nm_by_polarisation": {"across c": 1.56, "along c": 1.57}, "birefringence_at_long_wavelengths": 0.013, "birefringence_at_589_nm": 0.013, "abbe_number": 45, "onset_of_direct_absorption_at_1_per_μm_eV": 6.22, "onset_above_band_gap_eV": 0.26, "onset_of_direct_absorption_at_10_per_μm_eV": 6.45, "direct_absorption_at_589_nm_per_μm": 0, "efficiency_of_an_ideal_solar_cell_0.5_μm_thick_by_direct_absorption_percent": 0.0}, "structure": {"cell": {"a": 5.508, "c": 15.808}, "sites": [["Pb", "3a", 0, 0, 0], ["Sn", "3b", 0, 0, 0.5], ["F", "18f", 0.0435, 0.3753, 0.2399]], "relaxed_in": "r²SCAN", "starting_structure": "a calculated one, made by putting other elements into a structure from the Materials Project or the Crystallography Open Database and relaxing it with the learned potential PET-OMat"}, "ground_state": {"method": "r²SCAN", "program": "dft", "energy_above_hull_meV_per_atom": 16, "magnetic_order": "none"}, "notes_on_the_results": {"notes": ["Every transition is moved up by 0.95 eV, which makes the least direct gap 6.22 eV, as in HSE06. The band gap in HSE06 is 5.95 eV, and without phonons nothing is absorbed between the two.", "The transition across r²SCAN's least direct gap, at the zone-boundary point k = (0, 0, 1.5), is allowed: its Kane energy 2|p|²/m is 2.96 eV, as a mean over polarisations (0.00 across c and 8.9 along c).", "Some polarisation reaches 1 per μm at 6.22 eV, and at 6.43 eV all of them do, a spread of 0.21 eV. By axis, it is first reached at 6.43 eV across c and 6.22 eV along c.", "Up to 13 eV, the mean ε₂, smoothed by 0.1 eV, has peaks of 3.0 at 6.7 eV, 4.1 at 8.5 eV and 2.8 at 10.4 eV.", "Spin–orbit coupling, which is left out, narrows the least direct gap by 0.23 eV, and may move the onsets by as much.", "The remaining notes are on the crystal's structure and ground state.", "The crystal lies 16 meV per atom above another structure of this formula, one from our own calculations in space group P-1."]}, "run_times": {"this_property": ["HSE06 single point with band energies (8 atoms, 50 k-points, bands at 3 k-points): 8 s on 16 vCPUs (AMD EPYC).", "r²SCAN single point with independent-particle optics (8 atoms, 5×5×5 k-mesh, 64 bands, k·p interpolation between the k-points): 27 s on 4 vCPUs (Intel Xeon).", "r²SCAN single point with independent-particle optics (8 atoms, 5×5×5 k-mesh, 1 k-point for the optics, 18 empty bands): 13 s on 4 vCPUs (Intel Xeon).", "Together these used 4.8 vCPU-minutes."]}}